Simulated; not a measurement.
{"formula": "Rb2CaGeBr6", "space_group": "Fm-3m", "property": "band gap", "method": {"name": "HSE06, without phonons or spin–orbit coupling, but for the values that name the coupling", "program": "dft"}, "structure": {"cell": {"a": 11.128}, "sites": [["Rb", "8c", 0.25, 0.25, 0.25], ["Ca", "4a", 0, 0, 0], ["Ge", "4b", 0.5, 0.5, 0.5], ["Br", "24e", 0.2532, 0, 0]], "relaxed_in": "r²SCAN+rVV10", "starting_structure": "a calculated one from the Alexandria database"}, "values": {"band_gap_eV": 4.05, "gap_type": "direct", "valence_top_at": "L", "conduction_bottom_at": "L", "least_direct_gap_eV": 4.05, "band_gap_with_spin_orbit_eV": 4.01}, "ground_state": {"method": "r²SCAN+rVV10", "program": "dft", "energy_above_hull_meV_per_atom": 57, "band_gap_eV": 3.54, "magnetic_order": "none"}, "notes_on_the_results": {"notes": ["The gap with spin–orbit coupling is HSE06's, less the 0.04 eV that the coupling takes from the gap in r²SCAN on this structure."], "on_the_method": {"known_error": "In our tests on ten ionic halides to which it gave 4 to 6 eV, HSE06 was 1.1 to 2.6 eV narrower than the measured band gap."}}, "run_times": {"this_property": ["HSE06 single point with band energies (10 atoms, 16 k-points, bands at 2 k-points): 15 s on 16 vCPUs (Intel Xeon).", "r²SCAN single point, 2 runs (10 atoms): 7 s (5×5×5 k-mesh) and 8 s (3×3×3 k-mesh) on 4 vCPUs (Intel Xeon).", "r²SCAN single point with band energies, 2 runs (10 atoms, 3×3×3 k-mesh): 6 s (bands at 3 k-points) and 14 s (bands at 22 k-points) on 4 vCPUs (Intel Xeon).", "r²SCAN+SOC single point with band energies (10 atoms, 3×3×3 k-mesh, with a search for the band edges over many further k-points): 10 s on 16 vCPUs (Intel Xeon).", "Together these used 9.0 vCPU-minutes.", "Of these, the runs added for a study of the band edges with spin–orbit coupling (methods run: r²SCAN, r²SCAN+SOC) used 5.0 vCPU-minutes.", "A calculation may also rest on runs that weren't added for it."]}}